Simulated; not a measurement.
{"formula": "Hf2Ir2Al", "space_group": "Immm", "property": "relaxed structure and formation energy", "method": {"name": "r²SCAN", "program": "dft", "known_error": "On alloys and other crystals with few anions or none in our tests, it missed measured formation enthalpies by 0.05 eV per atom and volumes by 1.5% on average. Its competing phases and elements may have used any of our builds. Put on one zero, their energies agreed within 0.13 meV per atom in nine of ten, but about one magnetic run in fifty ended in another state."}, "notes": ["A learned potential took the relaxation's first steps, and DFT finished it. No distortion of lower symmetry was looked for, except any that an order of spins or orbitals brings, so the crystal may be unstable against one.", "The values with spin–orbit coupling rest on a further run, with no atom moved. All the others leave it out.", "The hull is built from a list of measured and predicted phases of these elements, in the same method. Most of those were relaxed by a learned potential and then loosely by DFT, which in a few left the potential's cell as it was.", "In our tests the cohesive energies of 22 transition metals missed by 0.4 eV per atom on average, and a compound carries its elements' errors in proportion.", "The states at the Fermi level are averaged over about 0.1 eV.", "The formation energy is relative to hcp Hf, fcc Ir and fcc Al.", "Our list of phases has no other structure of this formula, so none was compared."], "structure": {"cell": {"a": 4.116, "b": 5.555, "c": 7.748}, "sites": [["Hf", "4i", 0, 0, 0.3012], ["Ir", "4g", 0, 0.2613, 0], ["Al", "2b", 0, 0.5, 0.5]], "relaxed_in": "r²SCAN", "before_relaxation": {"source": "a calculated one from the Alexandria database", "space_group": "Immm", "cell": {"a": 4.131, "b": 5.575, "c": 7.794}, "sites": [["Hf", "4i", 0, 0, 0.3006], ["Ir", "4g", 0, 0.2616, 0], ["Al", "2b", 0, 0.5, 0.5]]}}, "values": {"formation_energy_eV_per_atom": -0.95, "energy_above_hull_meV_per_atom": 80, "cohesive_energy_eV_per_atom": 7.06, "band_gap_eV": 0.0, "states_at_fermi_level_per_eV_per_atom": 0.6, "unenhanced_sommerfeld_coefficient_mJ_per_K2_per_mol_of_atoms": 1.42, "density_g_per_cm3": 14.4, "volume_Å3_per_atom": 17.72, "magnetic_order": "none", "formation_energy_with_spin_orbit_eV_per_atom": -0.955, "band_gap_with_spin_orbit_eV": 0.0, "states_at_fermi_level_with_spin_orbit_per_eV_per_atom": 0.61, "dimensions_of_bonding": 3, "is_polar": false, "nearest_neighbours_Å": {"Ir–Al": 2.52, "Hf–Ir": 2.75}, "neighbours": {"Hf": "6 Ir (2 at 2.75 and 4 at 2.89 Å), 5 Hf (1 at 3.08 and 4 at 3.55 Å) and 4 Al (2 at 3.11 and 2 at 3.18 Å)", "Ir": "2 Al at 2.52 Å, 2 Ir at 2.65 and 2.90 Å and 6 Hf (2 at 2.75 and 4 at 2.89 Å)", "Al": "4 Ir at 2.52 Å and 8 Hf (4 at 3.11 and 4 at 3.18 Å) [distorted icosahedron]"}, "lowest_mixture_of_other_formulas": [{"formula": "HfIrAl", "space_group": "Pnma", "share_of_atoms": 0.6, "formation_energy_eV_per_atom": -1.016, "structure_is_from": "OQMD"}, {"formula": "HfIr", "space_group": "Cmcm", "share_of_atoms": 0.4, "formation_energy_eV_per_atom": -1.053, "structure_is_by_analogy": true}], "energy_above_that_mixture_meV_per_atom": 80}, "notes_on_the_results": {"notes": ["No lower state came from starting with parallel or opposed spins."]}, "run_times": {"relaxation_and_ground_state": ["The learned potential PET-MAD, first guess at the structure, which DFT may not use (5 atoms): 18 s on 4 vCPUs (AMD EPYC).", "r²SCAN single point, 10 runs: from 5 s (5 atoms, 500 k-points, light settings) to 18 s (10 atoms, 250 k-points, spin-polarised, light settings) on 4 vCPUs (AMD EPYC), summing to 1.7 min.", "r²SCAN single point, 2 runs (10 atoms, 250 k-points, spin-polarised, light settings): 10 to 11 s each on 16 vCPUs (AMD EPYC).", "r²SCAN relaxation (5 atoms, 576 k-points, 6 steps): 11 s on 4 vCPUs (AMD EPYC).", "r²SCAN relaxation (5 atoms, 1,152 k-points, 5 steps): 12 s on 16 vCPUs (AMD EPYC).", "r²SCAN single point with band energies (5 atoms, 576 k-points, bands at 356 k-points): 16 s on 4 vCPUs (AMD EPYC).", "r²SCAN single point with density of states (5 atoms, 7×7×7 k-mesh, 14×14×14 k-mesh for the density of states): 13 s on 4 vCPUs (AMD EPYC).", "r²SCAN+SOC single point with density of states (5 atoms, 7×7×7 k-mesh, 14×14×14 k-mesh for the density of states): 22 s on 16 vCPUs (AMD EPYC).", "Together these used 25 vCPU-minutes."]}}